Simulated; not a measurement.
{"title": "F• breaking the Si–Si chain bond of (*Si)(*SiF)SiF₂, on Si(110), with one F on each top Si atom (after 1 F₂)", "sort": "a radical's attack on a chain bond", "process": "chemical etching, by neutral molecules or atoms in a vacuum, with no ions, light or solvent", "equation": "(*Si)(*SiF)SiF₂ + F(g) → (*Si)SiF₃ + *SiF•", "notation": "A star marks an atom that is bound to the rest of the solid, a dot a dangling bond, and (g) one molecule or atom in the gas.", "surface": "Si(110), with one F on each top Si atom. It was made from the H-ended face, with F in place of each H. The surface had already been through (*Si)(*SiF)₂SiF + F₂(g) → (*Si)(*SiF)SiF₂ + *SiF₂. Each earlier step gave the lowest such product that a search found, whatever its barrier.", "molecules": ["F, fluorine atom"], "series": [{"series": "A radical breaks one of a surface atom's bonds (the surface: Si(110), with one F on each top Si atom; the site: 1; the bond: to *SiF (a chain bond); the atom's end groups: F₂; the atom's bonds to the solid: 2; the atom that the radical attacks: the reacting one; the earlier steps: 1 × F₂)", "what_changes": "the etchant", "here": "F"}, {"series": "A radical breaks one of a surface atom's bonds (the etchant: F; the surface: Si(110), with one F on each top Si atom; the site: 1; the atom's end groups: F₂; the atom's bonds to the solid: 2; the atom that the radical attacks: the reacting one; the earlier steps: 1 × F₂; the kind of bond: one to the solid)", "what_changes": "the bond", "here": "to *SiF (a chain bond)"}, {"series": "A radical breaks one of a surface atom's bonds (the etchant: F; the atom's end groups: F₂; the atom's bonds to the solid: 2; the atom that the radical attacks: the reacting one; the earlier steps: 1 × F₂; the kind of bond: one to the solid)", "what_changes": "the surface and its site, and where an atom has unlike bonds the one that breaks", "here": "Si(110), with one F on each top Si atom; site 1; (*Si)(*SiF)SiF₂; bond to *SiF (a chain bond)"}, {"series": "A radical breaks one of a surface atom's bonds (the etchant: F; the surface: Si(110), with one F on each top Si atom; the site: 1; the atom's end groups at first: F; the atom that the radical attacks: the reacting one; the kind of bond: one to the solid; the earlier steps' gas: F₂)", "what_changes": "the number of earlier steps on that atom, and where an atom has unlike bonds the one that breaks", "here": "1, (*Si)(*SiF)SiF₂, bond to *SiF (a chain bond)"}], "method": {"slab": "The slab was cut from the bulk crystal, with 5 atomic layers and an H-capped back. The lowest layer and its H are held. For this record DFT relaxed all but the 24 held atoms of the slab's 86 (Si₆₀H₁₂F₁₄), in a periodic cell of 11.53 by 10.87 Å at 90° (1.25 nm²) that is 22.5 Å high. The cell's sides and the held atoms' places were set beforehand, with our DFT code, another plane-wave PAW code.", "dft": "Plane-wave PAW DFT in VASP 6.6.1, with a cutoff of 500 eV, a 2×2 mesh of k-points shifted from Γ by 0.5 and 0.5 of a step, Gaussian smearing of 0.01 eV and a dipole correction. Each gas is one molecule in a box, at the same cutoff. The PAW datasets are VASP's F_GW_new, H_GW and Si, whose projectors are applied in real space on slabs. Structures were converged on r²SCAN+rVV10's own forces, to 0.03 eV/Å unless a doubt says otherwise, by our optimiser, in which a learned potential only chooses the next point. Each energy is then a single point from a fresh start, with its total moment held at a whole number. Where a closed shell on a slab had orbitals that polarise easily, or a narrow gap, a start with opposed moments was tried too, and a triplet if that won, if the gap was narrow or, in r²SCAN+rVV10, if one atom had filled and empty levels close together. A molecule with a small gap was tried at other total moments. Other methods began from r²SCAN+rVV10's moments, and on a slab kept an open shell's total. The lowest state is given, and that search can miss a lower one. The values in HSE06-D3(BJ), rev-vdW-DF2 and RPBE are such single points on r²SCAN+rVV10's structures, and not those methods' own minima or saddles. RPBE has no dispersion term, so can put a state that dispersion binds, as it does a large adsorbed molecule, far too high. Short launches in RPBE start each run, seed its spins, and print the charges of r²SCAN+rVV10's orbitals, which they then hold still. Their energies and forces, of which VASP can warn, aren't used. HSE06's exact exchange is on VASP's coarser grid (PRECFOCK = Fast), which by an estimate puts about 1% of such cases off by 0.02 to 0.05 eV, or over 10% of a small value.", "search": "Paths were searched with the potential PET-MAD (PET-MAD-S 1.6, learned from r²SCAN without spin), with D3(BJ) added. From 1 choice of reacting atoms it relaxed 80 poses with the bonds half made, tried to climb from 5 of them to saddles, and drove the bonds from 26 other starts, and found 0 paths. A path, or another reaction altogether, may exist. Beside those counts, a second search from 24 new starts, with another learned potential, offered DFT no further path. Paths that begin after some other reaction were refused. That was so for 24 of the first search's tries, so another reaction may come first. Products with no other broken bond were also sought from every side of the bond. In a further try DFT led the etchant to the bond along 4 open lines, which PET-MAD had helped to choose. On a line, one of the etchant's atoms was held near points 0.2 Å apart while the rest relaxed roughly, and was then let go. Saddles were sought freely from the humps of any line that ended as asked. Of 4 starts, 2 gave the step's new bonds with no other change, and 2 took the etchant to another atom or bond. That gave no whole path that could be used.", "zero_point_terms": "They are harmonic, from the vibrations of 9 atoms at and around the reacting bonds, with all the others held. DFT's are from central differences of 0.03 Å, which soften the turning of an X–H, so that a free H₂'s or HF's reads up to about 200i cm⁻¹. "}, "known_errors": ["For five abstractions of H from silanes and germane by H or Br atoms in the gas, whose measured activation energies are 0.03 to 0.22 eV, r²SCAN+rVV10 and HSE06-D3(BJ) gave no barrier, and CCSD(T) on r²SCAN+rVV10's paths was 67% too low, so all missed our mark. The highest step of one atom's removal didn't predict the measured activation energies of eight whole etches of Si and SiO₂, and missed our mark. Three of those, all by halogens or their atoms, had a stage for which no path to a stable product was found, and the other five were off by 0.8 eV on average (about 80%). These checks, and any counts of repeated searches, are from calculations in our DFT code, another code. The quickest 26 of 28 steps that were searched afresh in both codes had the same sort of outcome, though in one a search found only a part of the path. Their r²SCAN+rVV10 barriers and other energies differed by a mean 0.018 eV (under 2%), and by at most 0.05 eV but for two reaction energies (0.13 and 0.28 eV), whose searches probably found different products. The other 2 weren't compared.", "In a random 44 steps with a whole barrier, a harder search from another seed moved that by a mean 0.04 eV (3%), and lowered no highest saddle by over 0.05 eV, but in two it found only a barrier 0.3 or 0.5 eV (5 or 48%) higher. Of eight with a partial or stray path, it lowered one by 1.05 eV (75% of those barriers' mean). Of 11 with no barrier, it gave a saddle in one. ", "Energies are electronic ones, extrapolated to no smearing, with no zero-point, thermal or entropy terms and no spin–orbit coupling. They hold for this slab and coverage, and the slab's size wasn't varied for this case.", "A surface that earlier steps prepared may not be in its lowest form. ", "So the lack of a path doesn't show that this step is hard.", "An earlier step can leave the site far uphill, by up to 4 eV on diamond and SiC and about 1 eV on H-ended (110) faces of Si and Ge. The next step can relieve that strain, which may then be half or more of its reaction energy."], "doubts": ["Semilocal DFT spreads an unpaired electron too widely, which usually lowers a radical's barriers, and can remove them."], "reacting_bonds": {"mechanism_searched": "The radical binds to the reacting Si atom, and the bond parts. An attack on the bond's other atom is another step.", "where_the_product's_search_began": "directly", "bonds_to_form": ["Si49–F87"], "bonds_to_break": ["Si49–Si56"]}, "outcome": "No path for this step was found, so the barrier is unknown. The search ended thus: “The search with the potential found no path.” The product is the lowest that a separate search with the potential found, relaxed by DFT.", "values": [{"quantity": "barrier", "definition": "No path was found.", "eV": null}, {"quantity": "reaction energy", "definition": "The energy of the surface after the step less that of the reactants apart. It's negative where the step releases energy.", "eV": {"r²SCAN+rVV10": -3.95, "HSE06-D3(BJ)": -3.73, "rev-vdW-DF2": -3.97, "RPBE": -3.33}, "agreement": "The slab's 3 methods with dispersion agree on the sign, and span 0.24 eV, or 6% of r²SCAN+rVV10's value. RPBE, without dispersion, has the same sign as r²SCAN+rVV10.", "zero_point_term_to_add_eV": {"r²SCAN+rVV10": 0.07}}], "states": {"about": "All of these are r²SCAN+rVV10's, unless a key names another method. An atom's number is its place in the cell, and a bonded neighbour is any atom within about 1.3 times the sum of the covalent radii, which at a saddle can be a mere contact. Energies count from the surface before the step, with any arriving gas far away. An atom's moment is that within its Voronoi cell. A slab's gap and edges are those of the whole thin slab at its k-points, surface states and underside included, so they aren't the material's own. Those points omit Γ, so they can overstate even the slab's gap, and serve only to compare states. The dipole is the whole cell's, and is positive where its positive end is on top. Bader's charges are left out where their basins were doubtful, and on a slab with covalent bonds between like atoms, where their signs can mislead. Hirshfeld's are on another scale, and are usually several times smaller. ", "in_order": [{"state": "the surface before the step", "is": "a minimum", "lengths_Å": {"Si49–Si56": 2.36}, "bonded_neighbours_Å": {"Si49": "F73 1.59, F85 1.60, Si46 2.34, Si56 2.36", "Si56": "F80 1.60, Si53 2.36, Si49 2.36, Si38 2.36"}, "hirshfeld_charges_e": {"Si49": 0.32, "Si56": 0.19}, "gap_eV": {"r²SCAN+rVV10": 2.02, "HSE06-D3(BJ)": 2.45}, "band_edges_from_the_vacuum_eV": {"r²SCAN+rVV10": {"highest_filled": -7.08, "lowest_empty": -5.07}, "HSE06-D3(BJ)": {"highest_filled": -7.44, "lowest_empty": -4.99}}, "dipole_e_Å": -1.25}, {"state": "the arriving gas", "is": "an atom of F", "bonded_neighbours_Å": {"F87": "none"}, "hirshfeld_charges_e": {"F87": 0.0}, "moments_muB": {"molecule": 1.0, "F87": 1.0}}, {"state": "the surface after the step", "is": "a minimum", "energy_eV": -3.95, "lengths_Å": {"Si49–F87": 1.58, "Si49–Si56": 3.42}, "bonded_neighbours_Å": {"Si49": "F87 1.58, F85 1.58, F73 1.59, Si46 2.38", "Si56": "F80 1.60, Si38 2.30, Si53 2.31", "F87": "Si49 1.58"}, "hirshfeld_charges_e": {"Si49": 0.45, "Si56": 0.2, "F87": -0.14}, "moments_muB": {"cell": 1.0, "Si56": 0.52}, "gap_eV": {"r²SCAN+rVV10": 0.96, "HSE06-D3(BJ)": 1.32}, "band_edges_from_the_vacuum_eV": {"r²SCAN+rVV10": {"highest_filled": -6.09, "lowest_empty": -5.13}, "HSE06-D3(BJ)": {"highest_filled": -6.38, "lowest_empty": -5.06}}, "dipole_e_Å": -1.21}]}, "structures": {"about": "Positions in Å of the reacting groups and the atoms that hold them, with the vacuum along +z. The minima and saddles are r²SCAN+rVV10's. The slab is periodic in its plane, so two bonded atoms may be printed a cell apart.", "the surface before the step": "Si38 3.88 6.76 12.97; Si46 5.72 2.65 12.90; Si49 5.40 3.62 15.00; Si53 1.94 4.10 14.87; Si56 3.89 5.43 14.92; F73 4.56 2.56 15.84; F80 3.88 6.39 16.20; F85 6.81 3.54 15.76", "the surface after the step": "Si38 3.84 6.85 12.88; Si46 5.76 2.65 13.15; Si49 5.83 2.96 15.51; Si53 1.84 4.08 14.83; Si56 3.67 5.48 14.72; F73 5.66 1.43 15.94; F80 3.89 6.32 16.06; F85 7.21 3.30 16.21; F87 4.70 3.67 16.35"}, "run_times": ["r²SCAN+rVV10 relaxation in VASP, with the learned potential PET-MAD choosing the steps, 2 runs (84 atoms): 562 to 653 s each on 16 vCPUs (AMD EPYC).", "r²SCAN+rVV10 single point in VASP, after a rough start in RPBE, 11 runs (84 to 87 atoms): 216 to 747 s each on 32 vCPUs (AMD EPYC, Intel Xeon).", "search for the lowest product with the learned potential PET-MAD and D3(BJ), 3 runs (86 to 87 atoms): 243 to 288 s each on 16 vCPUs (AMD EPYC, Intel Xeon).", "r²SCAN+rVV10 relaxation of a molecule in VASP, with the learned potential PET-MAD choosing the steps, 2 runs (1 to 2 atoms): 123 to 161 s each on 8 vCPUs (AMD EPYC).", "r²SCAN+rVV10 single point of a molecule in VASP, after a rough start in RPBE, 2 runs (1 to 2 atoms): 95 to 310 s each on 8 vCPUs (AMD EPYC).", "r²SCAN+rVV10 relaxation in VASP, with the learned potential PET-MAD choosing the steps, 9 runs (86 to 87 atoms): 369 to 3,966 s each on 32 vCPUs (AMD EPYC, Intel Xeon).", "relaxations with the learned potential PET-MAD and D3(BJ) (86 atoms): 200 s on 8 vCPUs (AMD EPYC).", "search for the step's paths with the learned potential PET-MAD and D3(BJ), 2 runs (87 atoms): 2,558 to 5,000 s each on 16 vCPUs (AMD EPYC).", "starts for a second search with the learned potential PET-MAD and D3(BJ), 2 runs (87 atoms): 179 to 310 s each on 8 vCPUs (AMD EPYC).", "searches for saddles and their ends with a learned potential, and not DFT, 2 runs (87 atoms): 50 to 55 s each on one shared H100.", "rev-vdW-DF2 single point of a molecule in VASP, after a rough start in RPBE (1 atoms): 134 s on 8 vCPUs (AMD EPYC).", "RPBE single point of a molecule in VASP, after a rough start in RPBE (1 atoms): 74 s on 8 vCPUs (AMD EPYC).", "HSE06-D3(BJ) single point of a molecule in VASP, after a rough start in RPBE (1 atoms): 70 s on 8 vCPUs (AMD EPYC).", "rev-vdW-DF2 single point in VASP, after a rough start in RPBE, 2 runs (86 atoms): 205 to 226 s each on 16 vCPUs (AMD EPYC).", "RPBE single point in VASP, after a rough start in RPBE, 2 runs (86 atoms): 185 to 189 s each on 16 vCPUs (AMD EPYC).", "HSE06-D3(BJ) single point in VASP, after a rough start in RPBE, 4 runs (86 to 87 atoms): 1,290 to 3,917 s each on 32 vCPUs (AMD EPYC, Intel Xeon).", "rev-vdW-DF2 single point in VASP, after a rough start in RPBE, 2 runs (87 atoms): 235 to 319 s each on 32 vCPUs (AMD EPYC).", "RPBE single point in VASP, after a rough start in RPBE, 2 runs (87 atoms): 240 to 247 s each on 32 vCPUs (AMD EPYC).", "r²SCAN+rVV10 force constants by finite differences in VASP, 4 runs (86 to 87 atoms): 2,238 to 8,665 s each on 32 vCPUs (AMD EPYC, Intel Xeon).", "r²SCAN+rVV10 force constants by finite differences in VASP (1 atoms): 481 s on 8 vCPUs (AMD EPYC).", "search for open lines to the bond with the learned potential PET-MAD and D3(BJ) (87 atoms): 488 s on 16 vCPUs (AMD EPYC).", "r²SCAN+rVV10 search for a direct attack in VASP, with the learned potential PET-MAD choosing the steps, 4 runs (87 atoms): 24,989 to 43,193 s each on 32 vCPUs (AMD EPYC).", "search for an intact product with the learned potential PET-MAD and D3(BJ) (87 atoms): 357 s on 16 vCPUs (Intel Xeon)."]}